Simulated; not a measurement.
{"film": "amorphous In–Ga–Zn oxide (In:Ga:Zn = 4:2:3)", "defect": "an oxygen vacancy", "method": "Plane-wave PAW DFT in VASP 6.6.1, with the potentials In_d, Ga_d_GW, Zn, O and H, at 450 eV, in a periodic amorphous cell of about 72 metal atoms, made self-consistent at the one k-point (¼, ¼, ¼). Each run begins with a rough one in PBEsol, which in a charged cell gives a BRMIX warning, as it starts from neutral atoms. Every run is a single point at a structure that r²SCAN relaxed in our DFT code, in a cell that a learned potential had quenched. A defect's structure is a minimum from a search about one site. It needn't be the lowest there, nor its charge the stable one. The cell has one defect for about 100 O, and a uniform background cancels any charge. Its O are matched to the perfect film's by the least movement, which also names any vacant site, and a distance from the defect is from the nearest of that site and its H. The O K edge is the absorption of X-rays by one O's 1s electron, in the dipole approximation, as the mean of three polarisations. The cell is made self-consistent, without spin, with a whole 1s electron or half of one taken from that O and from the cell, in the meta-GGA r²SCAN or LAK. With that density held, the empty levels are found at four special k-points. A line's energy is its level, plus the cost in total energy of the whole hole in the same functional, plus one constant for each method, which puts crystalline ZnO's highest peak at 537.6 eV, the median of seven published spectra, which span 1.1 eV. Lines are Gaussians, 1 eV wide at half height, and there are no vibrations or excitations of a second electron. Everything is for 528 to 548 eV. The edge is where the cross-section first reaches 0.25 Mb, the mean energy is weighted by it, and a peak is a maximum that stands out by 3% of the highest. An initial-state shift is the depth of r²SCAN's 1s level with no hole, less the mean in the perfect cell. For that, the levels of the half of the atoms that lie furthest from the defect are aligned with the perfect cell's. The O is the hydroxyl's, or at a vacancy the one within 4 Å whose level the vacancy changes most, up or down. It's compared with the O at the same site of the perfect film. A film's spectrum would be the mean over all its O. In, Ga and Zn count as bonded to O within 2.65, 2.35 and 2.5 Å, and to H within 2.45, 2.2 and 2.25, and H to O within 1.3.", "film's_making": "The film is modelled by 6 cubic, periodic and stoichiometric cells of 168 atoms, with no surface and no hydrogen of their own. A learned potential cooled each from a melt, at 10 K/ps from 1,900 to 700 K, at no pressure. 2 more of this film's cells were dropped for beginning to crystallise. r²SCAN relaxed the cells to zero pressure, though a cube keeps a shear stress of about 1 GPa, and aged them: it put a vacancy (neutral, and +2) or a proton at each O, or a hydride beside each metal atom, relaxed, undid that and relaxed again, and kept any form that was over 0.04 eV lower with no O–O or metal–metal bond. A wider search can still find lower ones. A sputtered or ALD film isn't made so, and its structure may differ.", "known_errors": "At three sites in r²SCAN with a whole hole, a 3×3×3 mesh in place of the four k-points changed the cross-section by 1% on average, and moved the edge and peaks by at most 0.1 eV, though a faint peak can come or go. No larger cell was tried, and no second code has repeated a spectrum.", "lab_check": "Six measured peaks of crystalline β-Ga₂O₃, In₂O₃ and Mg(OH)₂ were compared with our nearest ones. On the scale that we had fixed beforehand, from the highest peaks of ZnO and MgO, r²SCAN's with a whole hole were 1.0 eV off on average, or 30% of the peaks' spacing, which misses our bar of 15%. That matched different peaks of MgO, so after seeing the spectra we set the scale here on ZnO alone. On it the miss is 0.5 eV (15%) with a whole hole in either functional, which is no fresh test. Half a hole does as well on the oxides, but gives no separate first peak in the hydroxide. The heights weren't checked, and we found no measured spectrum of a film like these or of a defect.", "series": "O K edges: oxygen vacancies in amorphous In–Ga–Zn oxide (In:Ga:Zn = 4:2:3)", "cell": {"name": "cell 4, site 127", "atoms_with_no_defect": "In32 Ga16 Zn24 O96", "side_Å": 12.96, "film's_density_g/cm³": 6.04}, "charge": "0", "metals_about_the_vacant_site_in_the_perfect_film": "In3Zn", "atoms_within_4_Å_of_the_defect_or_described_below,_by_their_numbers_in_this_cell,_xyz_in_Å": "the vacant site: 0.00 0.00 0.00; In 4: 1.84 0.62 -0.03; In 20: -0.08 -0.77 2.05; Zn 66: -2.14 0.75 -0.04; In 15: 0.62 -1.90 -1.09; O 140: -2.05 -0.92 0.98; O 158: -0.13 -2.62 0.87; O 154: 1.28 1.59 -2.02; O 73: 2.06 -0.57 1.99; O 104: -1.82 1.60 -1.68; O 141: -0.10 1.37 2.66; O 112: 2.61 -1.44 -0.53; O 161: -0.13 -1.19 -2.96; Zn 52: -0.31 2.78 -1.64; Ga 32: 0.50 2.83 1.67; O 156: 2.11 2.33 1.07; Ga 44: -2.04 -2.74 0.32; O 117: -2.63 1.86 1.55; Zn 59: 0.68 0.51 -3.57; O 81: -0.39 3.66 0.25; O 76: -1.39 -3.12 -1.45; Ga 41: 3.19 -1.95 1.26", "about_this_form": ["In r²SCAN this form's highest filled level lies over the conduction edge or within 0.3 eV of it, so in a larger cell the band may take its electrons."], "O": "atom 140", "is": "the most changed O within 4 Å", "neighbours_(and_how_many_O_each_metal_has)": "Ga at 1.94 Å (5 O), Zn at 1.96 Å (4 O), In at 2.21 Å (6 O), In at 2.25 Å (5 O)", "from_the_defect_Å": 2.45, "in_the_perfect_film": "Ga at 1.89 Å (5 O), Zn at 2.08 Å (5 O), In at 2.10 Å (6 O), In at 2.26 Å (6 O)", "moved_from_there_Å": 0.26, "initial-state_shift_in_r²SCAN_eV": 0.08, "of_which_the_change_from_the_perfect_film_eV": 0.5, "absorption_in_the_perfect_film": {"cross-section_in_Mb_at_every_0.5_eV_from_528_eV": {"r²SCAN, whole hole": "0.00 0.00 0.00 0.00 0.01 0.02 0.06 0.14 0.25 0.45 0.68 0.96 1.15 1.02 0.80 0.64 0.51 0.48 0.52 0.58 0.59 0.56 0.61 0.70 0.69 0.63 0.62 0.65 0.63 0.59 0.57 0.56 0.49 0.38 0.33 0.35 0.38 0.41 0.42 0.39 0.37", "r²SCAN, half a hole": "0.00 0.00 0.00 0.01 0.02 0.05 0.10 0.16 0.28 0.41 0.61 0.94 1.13 1.08 0.97 0.77 0.62 0.60 0.65 0.68 0.64 0.65 0.75 0.78 0.71 0.68 0.76 0.83 0.77 0.71 0.73 0.72 0.58 0.47 0.44 0.43 0.46 0.47 0.47 0.45 0.42", "LAK, whole hole": "0.00 0.00 0.00 0.00 0.01 0.03 0.07 0.15 0.26 0.45 0.68 0.97 1.14 0.97 0.76 0.60 0.47 0.45 0.51 0.57 0.56 0.51 0.57 0.67 0.65 0.60 0.60 0.63 0.63 0.60 0.57 0.55 0.49 0.38 0.33 0.35 0.37 0.40 0.41 0.39 0.36"}, "peaks_in_eV_(and_Mb)": {"r²SCAN, whole hole": "534.0 (1.15), 537.8 (0.60), 539.7 (0.71), 546.8 (0.42)", "r²SCAN, half a hole": "534.0 (1.13), 537.4 (0.68), 539.3 (0.79), 541.4 (0.83), 543.2 (0.74), 546.5 (0.47)", "LAK, whole hole": "534.0 (1.14), 537.6 (0.58), 539.6 (0.68), 541.7 (0.64), 546.8 (0.41)"}, "edge_eV": {"r²SCAN, whole hole": 532.0, "r²SCAN, half a hole": 531.89, "LAK, whole hole": 531.97}, "mean_energy_eV": {"r²SCAN, whole hole": 538.98, "r²SCAN, half a hole": 539.19, "LAK, whole hole": 538.98}}, "absorption_with_the_defect": {"cross-section_in_Mb_at_every_0.5_eV_from_528_eV": {"r²SCAN, whole hole": "0.00 0.00 0.00 0.00 0.01 0.04 0.10 0.19 0.31 0.50 0.84 1.16 1.12 0.88 0.73 0.61 0.53 0.51 0.50 0.50 0.54 0.56 0.57 0.63 0.65 0.59 0.55 0.56 0.56 0.49 0.43 0.44 0.51 0.52 0.44 0.42 0.45 0.48 0.49 0.46 0.42", "r²SCAN, half a hole": "0.00 0.00 0.00 0.01 0.04 0.09 0.15 0.23 0.34 0.53 0.86 1.16 1.14 1.03 0.88 0.75 0.68 0.64 0.60 0.59 0.62 0.63 0.68 0.74 0.69 0.64 0.67 0.72 0.66 0.56 0.51 0.57 0.61 0.56 0.52 0.52 0.54 0.57 0.55 0.51 0.49", "LAK, whole hole": "0.00 0.00 0.00 0.00 0.01 0.05 0.11 0.20 0.31 0.51 0.85 1.15 1.08 0.84 0.69 0.56 0.49 0.48 0.48 0.48 0.51 0.51 0.53 0.60 0.62 0.56 0.53 0.54 0.55 0.50 0.44 0.43 0.49 0.49 0.44 0.43 0.44 0.47 0.48 0.46 0.41"}, "peaks_in_eV_(and_Mb)": {"r²SCAN, whole hole": "533.7 (1.20), 539.8 (0.65), 544.2 (0.53), 546.9 (0.49)", "r²SCAN, half a hole": "533.7 (1.19), 539.5 (0.74), 541.5 (0.72), 543.9 (0.61), 546.5 (0.57)", "LAK, whole hole": "533.6 (1.17), 539.8 (0.63), 544.2 (0.50), 546.9 (0.48)"}, "edge_eV": {"r²SCAN, whole hole": 531.78, "r²SCAN, half a hole": 531.61, "LAK, whole hole": 531.75}, "mean_energy_eV": {"r²SCAN, whole hole": 538.97, "r²SCAN, half a hole": 539.03, "LAK, whole hole": 538.96}}, "change_from_the_perfect_film_eV": {"edge": {"r²SCAN, whole hole": -0.21, "r²SCAN, half a hole": -0.28, "LAK, whole hole": -0.22}, "mean energy": {"r²SCAN, whole hole": -0.01, "r²SCAN, half a hole": -0.16, "LAK, whole hole": -0.01}}, "run_times": ["r²SCAN ground state, with core levels and field gradients, in VASP, 2 runs (167 to 168 atoms): 431 to 749 s each on 16 vCPUs (AMD EPYC).", "r²SCAN single point with a core hole, and its absorption at that density, in VASP, 2 runs (167 to 168 atoms): 1,848 to 2,121 s each on 16 vCPUs (AMD EPYC, Intel Xeon).", "r²SCAN single point with half a core hole, and its absorption at that density, in VASP, 2 runs (167 to 168 atoms): 2,149 to 2,286 s each on 16 vCPUs (AMD EPYC).", "LAK single point with a core hole, and its absorption at that density, in VASP, 2 runs (167 to 168 atoms): 1,927 to 3,358 s each on 16 vCPUs (AMD EPYC, Intel Xeon).", "LAK ground state, with core levels and field gradients, in VASP, 2 runs (167 to 168 atoms): 510 to 671 s each on 16 vCPUs (Intel Xeon)."]}